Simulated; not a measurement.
{"formula": "PtAl", "space_group": "P2_13", "property": "core-level binding energy in X-ray photoemission", "of": {"line": "Pt 4f7/2"}, "method": {"name": "HSE06 without the valence electrons' spin–orbit coupling, with a core electron lifted to the Fermi level on one atom in a supercell of 32 atoms, and the valence electrons relaxed (ΔSCF)", "program": "dft", "known_error": "In our tests without moments, this calculation in HSE06 put 15 measured lines of elements past Ti too low by 0.4 to 2.8 eV, so only differences between one element's crystals should be set against measurements."}, "notes": ["The energies are the calculation's own, with no measured line to set their scale. In the supercell, the DFT code's search for a lower state of the electrons was off. Satellites, vibrations and surfaces are left out."], "caution": "Some of these results are doubtful; see the notes after them.", "values": {"binding_energy_from_the_fermi_level_eV": 70.98, "counted_from": "the Fermi level"}, "structure": {"cell": {"a": 4.879}, "sites": [["Pt", "4a", 0.0951, 0.0951, 0.0951], ["Al", "4a", 0.4059, 0.4059, 0.4059]], "relaxed_in": "r²SCAN", "starting_structure": "a calculated one from the Materials Project"}, "ground_state": {"method": "r²SCAN", "program": "dft", "energy_above_hull_meV_per_atom": 0, "magnetic_order": "none"}, "notes_on_the_results": {"notes": ["The crystal has few states at the Fermi level, so the lifted electron may raise that level in the supercell, and the energy with it. In r²SCAN such crystals' lines lay up to 0.8 eV above those with the electron taken out.", "The same calculation in plain r²SCAN gives 72.12 eV. Part of that difference is the core's own, and alike in all of the element's crystals.", "The remaining notes are on the crystal's structure and ground state.", "Learned potentials relaxed some other structures of this formula and put them higher, and DFT didn't calculate them, so one may still be lower.", "Spin–orbit coupling takes the ground state's density of states at the Fermi level from 0.14 to 0.17 per eV per atom."]}, "run_times": {"this_property": ["HSE06 single point (8 atoms, 256 k-points): 19 s on 16 vCPUs (AMD EPYC).", "HSE06 ΔSCF core-level binding energy from a ground state and a spin-polarised core-hole run (32 atoms, 4×4×4 k-mesh): 19 min on 16 vCPUs (AMD EPYC).", "r²SCAN single point (8 atoms, 256 k-points): 6 s on 4 vCPUs (AMD EPYC).", "r²SCAN ΔSCF core-level binding energy from a ground state and a spin-polarised core-hole run (32 atoms, 4×4×4 k-mesh): 74 s on 16 vCPUs (AMD EPYC).", "Together these used 5.6 vCPU-hours."]}}